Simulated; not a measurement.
{"material": "amorphous SiO₂/largely crystalline HfO₂ with an oxide layer of 50% B and 50% Bi", "family": "dipole layers between amorphous silica and largely crystalline hafnia", "design": {"dopant": "Bi", "codopant": "B", "share": 50}, "added_cations_1e14_per_cm2": {"B": 3.63, "Bi": 3.63}, "method": "Learned potentials made this structure. NEP89 quenched the two films, and PET-MAD relaxed them, and then, with every mass set to 25 u, melted the middle of the stack at 5000 K, held it at 3200 K for 4.5 ps, cooled it to 1400 K in 9 ps and then to 100 K, and relaxed it. r²SCAN at 500 eV (PAW, Γ point, dipole correction) then relaxed it for up to 12 steps, towards 0.12 eV/Å. Atoms tagged 0 stayed where the potentials put them, and those tagged 2 moved as one body. The undoped stacks' and crystalline oxides' values were calculated beforehand in the DFT code, with the same PAW files. A threshold shift is the vacuum step of a blank, which is the same stack with a layer of HfO₂, less this stack's.", "check_against_measurements": "This method missed its check: for six elements, differences between mean shifts were 0.32 V off, where 0.25 was allowed and predicting no change gives 0.44. That supports a large change's direction, and not its size. The other quantities are unchecked. No measured shift was compared for B. No measured shift was compared for Bi.", "limits": "There is no silicon channel, gate metal or fixed charge, and the layer was put at the interface by hand. The potentials have no explicit long-range electrostatics. PET-MAD's energies favour large dipoles more than r²SCAN's do, so it probably exaggerates differences between layers. The slab's free faces can set its gap. The melt's height is fixed by an assumed volume for each oxide, which the added thickness mostly repeats.", "note": "This is one small glass. Its step scatters from glass to glass by 0.6 to 1.2 V, depending on the layer, so only the mean of many is a prediction. A state's shares are as the DFT code divides it among the atoms, and another division would give other shares.", "zero_of_the_shifts": "The blank only adds HfO₂ to HfO₂, which should shift nothing, yet its vacuum step lies 0.26 ± 0.05 V from that of the stack with no layer, for an unknown cause. So the zero of these shifts is unsure by about that much, and those from the blank were mostly more negative than the measured ones.", "threshold_shift_of_all_cells_V": {"mean": -0.601, "standard_error": 0.066, "cells": 128, "mean_from_the_stack_with_no_layer": -0.336}, "r2SCAN": {"vacuum_step_hafnia_less_silica_eV": 0.933, "slab_gap_eV": 1.382, "highest_filled_state_shares": {"O": 0.96, "Si": 0.0, "Hf": 0.04, "Bi": 0.0, "B": 0.0}, "lowest_empty_state_shares": {"O": 0.42, "Si": 0.02, "Hf": 0.0, "Bi": 0.56, "B": 0.0}, "threshold_shift_V": -2.458, "largest_force_left_eV_per_angstrom": 0.516, "dopants": {"B": {"effective_coordination_number": 2.94, "oxygen_bond_angstrom": 1.376, "share_of_its_oxygens_on_Si": 0.08, "share_of_its_oxygens_on_Hf": 0.92}, "Bi": {"effective_coordination_number": 3.67, "oxygen_bond_angstrom": 2.21, "share_of_its_oxygens_on_Si": 0.55, "share_of_its_oxygens_on_Hf": 0.36}}, "Si_O_Si_bridges": 43, "oxygens_on_one_Si": 10, "O_O_bonds": 0}, "structure_from_the_learned_potentials": {"cell_angstrom": [10.5, 10.5, 29.0], "elements": "O Si Si O O O Si O O O O Si O Si Si O Si Si O O O Si Si O O O O O O O O O Si O O O Si Si O O O Si O O O O Si O Si O Si O O O O Si O O Si Si O O Si Si O O Si O Si O O O Hf O O Hf O O Hf O O O Hf Hf Hf O O Hf O O Hf O O Hf O O O Hf O O O O O O Hf Hf O O O O O O O O O O O Hf Hf O O O O O O Hf Hf O O Hf O O Hf Hf Hf O O O O Hf O Hf Hf Hf O Bi O O O O Bi B O O O B Bi O B O O O Bi B", "tags": "11011110011110101111101110110111100101000000001100000110011111001001000012212211222112212211122211111112211121121222122111212212221122222111122111111111111111111111", "positions_angstrom": [[1.181, 2.314, 9.542], [1.613, 7.953, 9.227], [0.545, 3.571, 8.709], [0.465, 2.518, 12.239], [0.014, 4.669, 9.759], [7.194, 2.638, 12.055], [3.803, 2.879, 10.66], [4.433, 6.752, 5.122], [5.133, 9.379, 5.618], [8.118, 9.514, 10.206], [4.888, 5.582, 9.369], [9.956, 6.056, 10.371], [7.985, 0.246, 12.602], [8.955, 9.348, 6.758], [5.066, 10.013, 11.861], [5.259, 4.156, 5.178], [6.738, 4.867, 14.17], [7.795, 9.296, 11.786], [6.233, 8.879, 12.05], [4.76, 2.25, 9.509], [8.88, 8.387, 12.498], [8.358, 6.497, 8.012], [2.129, 9.41, 11.69], [4.852, 3.808, 11.63], [2.828, 4.128, 10.287], [4.256, 7.725, 7.559], [8.615, 6.474, 9.584], [6.568, 6.214, 15.019], [6.817, 6.023, 7.936], [3.106, 1.833, 11.613], [6.72, 5.175, 12.562], [5.443, 0.79, 12.793], [5.685, 0.929, 9.191], [9.848, 2.943, 7.735], [9.446, 10.3, 7.972], [0.787, 6.007, 16.122], [4.066, 5.213, 5.556], [0.549, 1.6, 10.896], [5.896, 3.523, 7.588], [5.955, 1.586, 5.663], [10.474, 4.151, 5.445], [6.244, 3.152, 6.042], [1.408, 8.662, 7.795], [2.59, 8.597, 5.555], [10.284, 9.016, 5.833], [8.441, 7.936, 7.332], [6.494, 3.972, 11.509], [9.591, 1.178, 10.32], [6.064, 0.06, 6.276], [7.864, 3.404, 5.856], [1.165, 8.214, 6.262], [2.559, 4.74, 5.108], [1.379, 4.453, 7.611], [7.291, 1.217, 9.16], [3.609, 9.557, 12.343], [1.242, 4.994, 6.06], [0.971, 6.608, 6.091], [2.536, 6.592, 9.184], [6.926, 1.381, 13.028], [8.65, 0.312, 9.354], [5.182, 10.382, 10.303], [6.919, 4.195, 9.971], [9.262, 3.897, 6.52], [3.867, 6.323, 8.349], [2.457, 8.913, 10.183], [5.434, 0.229, 7.776], [4.122, 8.143, 5.961], [0.356, 7.38, 10.013], [6.134, 4.733, 8.649], [9.126, 5.378, 7.162], [7.634, 10.082, 6.119], [3.843, 5.244, 7.155], [0.186, 2.234, 16.451], [5.662, 7.622, 22.075], [5.661, 10.345, 21.882], [5.179, 5.602, 16.317], [9.161, 7.622, 22.074], [7.413, 5.136, 23.836], [2.37, 0.057, 16.64], [9.22, 2.091, 15.201], [9.164, 10.345, 21.882], [0.411, 2.695, 23.886], [9.162, 3.843, 23.463], [5.64, 7.297, 19.669], [5.666, 10.473, 19.708], [3.911, 5.136, 23.837], [9.16, 2.371, 22.074], [0.25, 7.918, 16.777], [3.911, 7.944, 23.888], [7.411, 2.694, 23.892], [7.492, 2.387, 18.605], [9.378, 1.778, 18.031], [0.945, 3.828, 15.277], [9.163, 9.092, 23.465], [0.412, 7.944, 23.888], [0.412, 10.387, 23.839], [2.364, 8.61, 16.024], [9.004, 7.693, 19.731], [2.229, 7.208, 17.866], [10.092, 7.825, 14.892], [0.182, 10.064, 16.806], [7.435, 6.524, 20.263], [1.315, 8.427, 12.673], [0.41, 5.137, 23.837], [2.162, 3.842, 23.463], [5.481, 2.193, 16.111], [6.035, 1.184, 17.889], [0.624, 1.587, 20.26], [7.411, 10.385, 23.839], [3.907, 1.198, 20.166], [1.972, 4.975, 12.985], [9.163, 5.096, 21.879], [1.823, 1.665, 17.874], [2.162, 10.345, 21.882], [5.662, 5.096, 21.88], [5.662, 2.371, 22.076], [7.272, 1.235, 20.188], [5.662, 3.843, 23.463], [7.411, 6.507, 22.363], [1.821, 9.696, 18.716], [0.47, 7.256, 20.181], [4.088, 0.835, 15.987], [2.162, 2.37, 22.074], [4.296, 8.979, 19.429], [3.912, 2.695, 23.889], [3.911, 1.256, 22.365], [2.432, 2.369, 19.732], [7.412, 7.944, 23.89], [2.161, 5.096, 21.88], [2.162, 9.092, 23.464], [7.401, 3.02, 16.564], [0.364, 4.02, 17.491], [0.411, 6.506, 22.362], [5.662, 9.092, 23.465], [0.41, 1.256, 22.363], [2.161, 7.622, 22.072], [3.912, 10.386, 23.84], [1.464, 1.126, 15.189], [8.103, 4.043, 14.483], [0.064, 0.288, 18.845], [3.794, 6.667, 20.267], [7.411, 1.256, 22.365], [3.911, 6.507, 22.362], [2.356, 8.027, 19.774], [9.29, 7.29, 17.831], [3.304, 5.686, 11.576], [9.314, 9.564, 19.455], [5.438, 3.988, 14.767], [3.576, 6.591, 15.926], [6.929, 1.796, 14.597], [2.163, 2.651, 13.486], [4.826, 3.81, 18.672], [5.707, 6.493, 17.902], [4.678, 3.754, 17.22], [9.713, 5.834, 11.905], [8.053, 2.806, 15.266], [10.437, 5.652, 13.853], [6.852, 8.914, 19.495], [0.76, 4.693, 16.405], [6.099, 3.752, 19.116], [3.651, 3.874, 19.327], [1.146, 0.178, 11.47], [10.224, 9.5, 13.673], [2.808, 7.44, 16.628]]}, "structure_after_r2SCAN": {"cell_angstrom": [10.5, 10.5, 29.0], "elements": "O Si Si O O O Si O O O O Si O Si Si O Si Si O O O Si Si O O O O O O O O O Si O O O Si Si O O O Si O O O O Si O Si O Si O O O O Si O O Si Si O O Si Si O O Si O Si O O O Hf O O Hf O O Hf O O O Hf Hf Hf O O Hf O O Hf O O Hf O O O Hf O O O O O O Hf Hf O O O O O O O O O O O Hf Hf O O O O O O Hf Hf O O Hf O O Hf Hf Hf O O O O Hf O Hf Hf Hf O Bi O O O O Bi B O O O B Bi O B O O O Bi B", "tags": "11011110011110101111101110110111100101000000001100000110011111001001000012212211222112212211122211111112211121121222122111212212221122222111122111111111111111111111", "positions_angstrom": [[1.309, 2.378, 9.497], [1.634, 7.94, 9.251], [0.545, 3.571, 8.709], [0.503, 2.507, 12.157], [0.004, 4.656, 9.762], [7.461, 2.706, 12.024], [4.007, 2.915, 10.862], [4.433, 6.752, 5.122], [5.133, 9.379, 5.618], [8.38, 9.486, 10.357], [4.896, 5.579, 9.349], [9.967, 6.052, 10.402], [8.255, 0.356, 12.635], [8.955, 9.348, 6.758], [5.307, 10.017, 11.911], [5.259, 4.156, 5.178], [7.272, 5.096, 14.073], [8.085, 9.347, 11.967], [6.509, 8.929, 12.175], [4.847, 2.195, 9.646], [9.206, 8.596, 12.82], [8.358, 6.497, 8.012], [2.304, 9.492, 11.739], [5.114, 3.86, 11.702], [2.982, 4.164, 10.582], [4.256, 7.725, 7.559], [8.632, 6.469, 9.58], [7.23, 6.488, 14.863], [6.817, 6.023, 7.936], [3.32, 1.903, 11.862], [7.055, 5.288, 12.456], [5.711, 0.862, 12.723], [5.732, 0.866, 9.233], [9.848, 2.943, 7.735], [9.446, 10.3, 7.972], [1.453, 6.642, 15.952], [4.066, 5.213, 5.556], [0.665, 1.62, 10.819], [5.896, 3.523, 7.588], [5.955, 1.586, 5.663], [10.474, 4.151, 5.445], [6.244, 3.152, 6.042], [1.408, 8.662, 7.795], [2.59, 8.597, 5.555], [10.284, 9.016, 5.833], [8.441, 7.936, 7.332], [6.736, 4.028, 11.499], [9.716, 1.205, 10.236], [6.064, 0.06, 6.276], [7.864, 3.404, 5.856], [1.165, 8.214, 6.262], [2.559, 4.74, 5.108], [1.379, 4.453, 7.611], [7.344, 1.112, 9.2], [3.826, 9.549, 12.331], [1.242, 4.994, 6.06], [0.971, 6.608, 6.091], [2.54, 6.558, 9.179], [7.176, 1.49, 13.059], [8.732, 0.266, 9.401], [5.314, 10.25, 10.307], [6.993, 4.204, 9.911], [9.262, 3.897, 6.52], [3.867, 6.323, 8.349], [2.538, 8.752, 10.299], [5.434, 0.229, 7.776], [4.122, 8.143, 5.961], [0.355, 7.384, 9.992], [6.134, 4.733, 8.649], [9.126, 5.378, 7.162], [7.634, 10.082, 6.119], [3.843, 5.244, 7.155], [0.852, 2.79, 16.426], [6.458, 7.95, 22.059], [6.456, 10.673, 21.866], [5.855, 6.035, 16.258], [9.957, 7.949, 22.058], [8.209, 5.463, 23.82], [2.992, 0.509, 16.582], [9.823, 2.387, 15.217], [9.96, 10.673, 21.866], [1.206, 3.022, 23.87], [9.957, 4.17, 23.447], [6.415, 7.71, 19.63], [6.394, 10.883, 19.697], [4.706, 5.464, 23.821], [9.955, 2.699, 22.058], [0.999, 8.461, 17.002], [4.706, 8.272, 23.873], [8.207, 3.022, 23.876], [8.183, 2.821, 18.609], [10.143, 2.404, 18.062], [0.879, 4.531, 15.08], [9.958, 9.419, 23.449], [1.208, 8.272, 23.872], [1.208, 10.714, 23.823], [3.027, 9.034, 16.007], [9.81, 8.084, 19.785], [3.065, 7.543, 17.816], [10.441, 8.603, 15.312], [0.872, 10.794, 16.68], [8.199, 6.958, 20.234], [1.442, 8.757, 12.89], [1.206, 5.464, 23.821], [2.958, 4.169, 23.447], [6.115, 2.559, 16.124], [6.723, 1.618, 17.905], [1.388, 1.91, 20.266], [8.207, 10.712, 23.823], [4.649, 1.599, 20.148], [2.065, 5.648, 12.816], [9.959, 5.423, 21.863], [2.548, 2.026, 17.936], [2.958, 10.672, 21.866], [6.458, 5.424, 21.865], [6.458, 2.699, 22.06], [8.039, 1.622, 20.148], [6.458, 4.17, 23.448], [8.207, 6.835, 22.347], [2.282, 9.876, 18.482], [1.271, 7.63, 20.221], [4.734, 1.208, 16.003], [2.958, 2.698, 22.058], [4.967, 9.405, 19.443], [4.707, 3.023, 23.874], [4.707, 1.583, 22.349], [3.18, 2.786, 19.792], [8.208, 8.271, 23.875], [2.956, 5.423, 21.864], [2.958, 9.419, 23.448], [8.072, 3.402, 16.507], [1.598, 4.529, 17.257], [1.206, 6.834, 22.346], [6.458, 9.42, 23.449], [1.206, 1.584, 22.348], [2.957, 7.95, 22.056], [4.707, 10.713, 23.824], [2.187, 1.833, 15.148], [8.62, 4.234, 14.325], [0.748, 0.784, 18.78], [4.585, 7.024, 20.229], [8.206, 1.584, 22.349], [4.707, 6.835, 22.347], [3.149, 8.355, 19.733], [10.2, 7.451, 17.977], [3.626, 5.912, 11.572], [10.035, 9.911, 19.172], [5.991, 4.302, 14.763], [4.282, 7.034, 15.777], [7.293, 1.901, 14.59], [2.148, 3.12, 13.311], [5.556, 4.257, 18.654], [6.405, 6.94, 17.828], [5.409, 4.228, 17.221], [9.783, 5.903, 11.947], [8.767, 3.234, 15.29], [10.772, 6.533, 13.786], [7.546, 9.34, 19.398], [1.383, 5.304, 16.182], [6.837, 4.203, 19.095], [4.406, 4.26, 19.34], [1.414, 0.249, 11.254], [10.437, 10.054, 13.914], [3.513, 7.836, 16.544]]}, "run_times": ["melt and quench of 2 cells with the learned potential PET-MAD, 64 runs (164 atoms): 2,165 to 8,249 s each on 4 vCPUs (AMD EPYC, Intel Xeon).", "r²SCAN relaxation, 128 runs (164 atoms): 113 to 926 s each on 16 vCPUs (AMD EPYC, Intel Xeon).", "HSE06 single point, 4 runs (164 atoms): 850 to 1,168 s each on 16 vCPUs (Intel Xeon)."]}